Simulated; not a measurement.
{"formula": "Zr4NiP", "space_group": "P4/mcc", "property": "vacancy", "of": {"defect": "Ni vacancy", "charge": 0}, "method": {"name": "r²SCAN supercell, relaxed in a fixed cell", "program": "dft", "known_error": "In 25 pure metals the vacancy's energy was 0.3 eV from the measured one on average and up to 1.1 eV off; no alloy or metallic compound was checked, and of magnetic compounds only two oxides, whose O vacancies were 0.3 and 0.9 eV too high."}, "notes": ["It is in a supercell of 48 atoms that repeats every 10.6 Å.", "In the compound the chemical potential of Ni is at most its element's, and wherever it is lower, the vacancy costs less by as much."], "structure": {"cell": {"a": 6.45, "c": 5.35}, "sites": [["Zr", "8m", 0.1589, 0.3384, 0], ["Ni", "2a", 0, 0, 0.25], ["P", "2c", 0.5, 0.5, 0.25]], "relaxed_in": "r²SCAN", "starting_structure": "a calculated one from the Materials Project"}, "values": {"formation_energy_with_its_atom_put_in_its_element_eV": 2.02, "the_same_with_no_atom_moved_eV": 2.14, "element_as": "ferromagnetic fcc Ni (space group Fm-3m)", "change_of_net_moment_muB": 0.0}, "ground_state": {"method": "r²SCAN", "program": "dft", "energy_above_hull_meV_per_atom": 84, "magnetic_order": "none"}, "notes_on_the_results": {"notes": ["Relaxing moves the nearest atoms: 2 Ni by 0.14 Å outwards; 8 Zr by 0.01 Å inwards.", "A learned potential (PET-OMat) gave DFT its first guess, and found no other low minimum by pushing the atoms around this vacancy."]}, "run_times": {"this_property": ["The learned potential PET-OMat, relaxations of a supercell with a vacancy (47 atoms, 1 defect position): 18 s on 16 vCPUs (AMD EPYC).", "r²SCAN relaxation in a fixed cell, 2 runs (3×3×3 k-mesh): 27 s (48 atoms, 4 steps) and 31 s (47 atoms, 5 steps) on 16 vCPUs (AMD EPYC).", "r²SCAN single point, 5 runs: from 14 s (12 atoms, 768 k-points) to 89 s (47 atoms, 192 k-points) on 16 vCPUs (AMD EPYC), summing to 4.2 min.", "r²SCAN single point (12 atoms, 108 k-points): 9 s on 4 vCPUs (AMD EPYC).", "Together these used 89 vCPU-minutes.", "Its runs, timed or not, include those on the perfect crystal, but not any shared ones behind its element's energy."]}}